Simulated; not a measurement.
{"formula": "Nb7Co6", "space_group": "R-3m", "property": "a calculation that gave no result", "of": {"calculation": "the phonons' Boltzmann equation", "settings": {"functional": "r2SCAN", "temperature": 300, "grain": 100}}, "method": {"name": "the phonons' Boltzmann equation, for the crystal as relaxed in r²SCAN", "program": "dft"}, "notes": ["The remaining notes are on the crystal's structure and ground state.", "r²SCAN puts the magnetic metals Cr, Fe and Co too low in energy beside many of their compounds, so one that has been made can seem unstable, most of all where that element is among its competing phases.", "r²SCAN can give a metal moments that are too large, or that the real one lacks, and can choose the wrong order."], "caution": "The crystal's structure or ground state is in some doubt; see the notes after the results.", "structure": {"cell": {"a": 4.969, "c": 26.212}, "sites": [["Nb", "3a", 0, 0, 0], ["Nb", "6c", 0, 0, 0.1653], ["Nb", "6c", 0, 0, 0.3464], ["Nb", "6c", 0, 0, 0.4505], ["Co", "18h", 0.1626, 0.8374, 0.7452]], "relaxed_in": "r²SCAN", "starting_structure": "a calculated one from the Materials Project"}, "ground_state": {"method": "r²SCAN", "program": "dft", "energy_above_hull_meV_per_atom": 41, "magnetic_order": "antiferromagnetic"}, "notes_on_the_results": {"notes": ["The conductivity isn't settled, since in 2 of the first 2 pairs of displaced supercells the electrons settled with other magnetic moments than the crystal's at rest. The supercells have other k-points and another smearing than the ground state, which can change a metal's moments too.", "The remaining notes are on the crystal's structure and ground state.", "In its magnetic order, a distortion strains the crystal by up to 1.7% and shifts atoms by up to 0.01 Å, which is averaged out in the structure that is given."]}, "run_times": {"this_calculation": ["Drawing of randomly displaced supercells: 1 s on 4 vCPUs (AMD EPYC).", "r²SCAN single point, with its SCF unconverged, 4 runs (spin-polarised): from 7.3 min (39 atoms, 3×3×3 k-mesh) to 27 min (65 atoms, 18 k-points) on 16 vCPUs (AMD EPYC), summing to 70 min.", "r²SCAN single point, 4 runs (spin-polarised): from 8.0 min (39 atoms, 3×3×3 k-mesh) to 68 min (65 atoms, 18 k-points) on 32 vCPUs, summing to 2.7 h.", "Together these used 105 vCPU-hours."]}}